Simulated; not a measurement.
{"title": "K dissolved in C49 TiSi₂", "series": ["Guests in C49 TiSi₂, on the Si site", "Guests in C49 TiSi₂, on the Ti site", "K in silicides, on a metal's site", "K in silicides, on a non-metal's site"], "method": "Plane-wave PAW DFT in our DFT code, in a neutral periodic cell of the ideal crystal, of fixed size, at 0 K, with no zero-point energy or spin–orbit coupling. The learned potential PET-OMat-S 1.0 proposed starting structures, and gives none of the values. r²SCAN relaxed them with quicker settings: a 2×2×2 k-mesh, a smearing of 0.2 eV, coarser grids, larger cores for a host's late metals, and plane waves that fade out around 390 eV. r²SCAN's energies are single points at those structures, on a 5×5×5 mesh (interpolated from a coarser one) with that cutoff at 390 eV and a search for lower electronic and magnetic states, and are extrapolated from a smearing of 0.1 eV to none. PBEsol, RPBE and optB86b-vdW gave single points on the coarse mesh, with spin only where r²SCAN has moments and with those structures stretched to each one's own lattice, and take r²SCAN's correction for the mesh.", "definitions": "A solution energy is that of putting one guest atom in the crystal, and is positive where that costs energy. The guest comes from body-centred cubic K. A removed host atom goes to a reservoir at either of two limits. Each is where the host meets that pure element (hexagonal close-packed Ti; diamond-cubic Si) or, if that comes first, where the other element's vacancies cost nothing. Each method has its own limits, which are named as in r²SCAN. These are outer bounds, which ignore antisites, the host's other compounds and any that the guest would form. A relaxation volume is by how much the defect would swell the crystal at a fixed shape (which the bulk modulus also assumes), from the cell's pressure. The strain energy is roughly what that swelling would take off the solution energy, and hasn't been taken off. A route's highest saddle includes the making of any vacancy, and so is its activation energy in equilibrium, along its easiest direction. Routes and sites that aren't listed aren't compared, and may be lower.", "known_errors": "These solution energies haven't been checked against measurements. In compounds, activation energies were on average 51% off the measured ones, and 9 of 10 were too high. That misses our mark for the values. In tests, a final mesh 1.6 times as dense moved 9 solution energies by 0.03 eV on average (0.9% of their size, and 0.06 eV at most). Cells of twice the size moved 15 solution energies by 0.05 eV on average (1.4% of their size, and 0.19 eV at most). VASP in our DFT code's place moved 9 solution energies by 0.01 eV on average (0.3% of their size, and 0.03 eV at most).", "host": {"name": "C49 TiSi₂", "structure": "ZrSi₂ type (C49)", "space_group": "Cmcm (63)", "r²SCAN lattice constants, Å": [3.527, 13.514, 3.565], "r²SCAN bulk modulus, GPa": 139, "supercell": "120 sites, at least 13.2 Å from their images", "formation energy, eV per atom": {"r²SCAN": -0.55, "PBEsol": -0.67, "RPBE": -0.52, "optB86b-vdW": -0.57}, "r²SCAN mean Bader charges, e": {"Ti": 1.25, "Si": -0.62}, "r²SCAN chemical potentials, in eV from the pure elements'": {"Ti-rich (where Si vacancies cost nothing)": {"Ti": -0.25, "Si": -0.71}, "Si-rich": {"Ti": -1.66, "Si": 0.0}}}, "sites": {"on the Ti site": {"solution energy, eV": {"against pure Ti": {"r²SCAN": 6.33, "PBEsol": 6.06, "RPBE": 6.1, "optB86b-vdW": 5.68}, "Ti-rich (where Si vacancies cost nothing)": {"r²SCAN": 6.08, "PBEsol": 6.06, "RPBE": 5.91, "optB86b-vdW": 5.68}, "Si-rich": {"r²SCAN": 4.67, "PBEsol": 4.05, "RPBE": 4.53, "optB86b-vdW": 3.98}}, "agreement": "r²SCAN, PBEsol, RPBE and optB86b-vdW put its value against pure Ti from 5.68 to 6.33 eV, a spread of 10% of r²SCAN's value.", "in r²SCAN": {"guest's nearest atoms' distances, Å": {"Si": [2.67, 2.67, 2.67, 2.67, 2.79, 2.79, 2.8, 2.8, 2.83, 2.83], "Ti": [3.29, 3.29]}, "guest's Bader charge, e": 0.43, "guest's Bader volume, Å³": 12.3, "guest's moment, μB": 0.0, "relaxation volume, Å³": 17.6, "those distances in the perfect crystal, Å": {"Si": [2.58, 2.58, 2.58, 2.58, 2.66, 2.66, 2.66, 2.66, 2.81, 2.81], "Ti": [3.31, 3.31]}, "guest's distance from the site, Å": 0.06, "largest move of a host atom, Å": 0.11, "strain energy of the fixed cell, eV": 0.08, "atoms around the guest (x y z from it, Å)": "Si -1.84 0.60 -1.83; Si 1.84 0.61 -1.83; Si -1.84 0.60 1.83; Si 1.84 0.60 1.83; Si 0.00 -2.12 -1.82; Si 0.00 -2.12 1.82; Si 1.80 -2.14 0.00; Si -1.80 -2.14 0.00; Si -1.83 2.16 0.00; Si 1.83 2.16 0.00; Ti 0.00 2.75 -1.80; Ti 0.00 2.75 1.80"}}, "on the Si site": {"solution energy, eV": {"against pure Si": {"r²SCAN": 5.47, "PBEsol": 5.5, "RPBE": 5.46, "optB86b-vdW": 5.06}, "Ti-rich (where Si vacancies cost nothing)": {"r²SCAN": 4.76, "PBEsol": 4.49, "RPBE": 4.77, "optB86b-vdW": 4.21}, "Si-rich": {"r²SCAN": 5.47, "PBEsol": 5.5, "RPBE": 5.46, "optB86b-vdW": 5.06}}, "agreement": "r²SCAN, PBEsol, RPBE and optB86b-vdW put its value against pure Si from 5.06 to 5.50 eV, a spread of 8% of r²SCAN's value.", "in r²SCAN": {"guest's nearest atoms' distances, Å": {"Ti": [2.72, 2.72, 2.72, 2.72, 3.21, 3.21], "Si": [2.78, 2.78, 2.84, 2.84, 2.86, 2.86, 3.47, 3.47]}, "guest's Bader charge, e": 0.43, "guest's Bader volume, Å³": 12.9, "guest's moment, μB": 0.0, "relaxation volume, Å³": 17.8, "those distances in the perfect crystal, Å": {"Si": [2.38, 2.38], "Ti": [2.58, 2.58, 2.58, 2.58, 2.81, 2.81]}, "guest's distance from the site, Å": 0.44, "largest move of a host atom, Å": 0.21, "strain energy of the fixed cell, eV": 0.08, "atoms around the guest (x y z from it, Å)": "Ti -1.88 -0.18 1.95; Ti 1.88 -0.18 1.95; Ti 1.88 -0.18 -1.96; Ti -1.88 -0.18 -1.96; Si 0.00 2.09 -1.82; Si 0.00 2.10 1.82; Si -1.82 -2.18 0.00; Si 1.82 -2.18 0.00; Si 0.00 -2.18 1.85; Si 0.00 -2.18 -1.85; Ti -1.77 2.67 0.00; Ti 1.77 2.67 0.00; Si 3.44 0.45 0.00; Si -3.44 0.45 0.00", "each Wyckoff site's energy over the lowest, with the quicker settings, eV": [["4c", 0.0], ["4c", 0.01]]}}}, "compared": {"Ti-rich (where Si vacancies cost nothing)": {"lowest of these sites": {"r²SCAN": "Si site", "PBEsol": "Si site", "RPBE": "Si site", "optB86b-vdW": "Si site"}, "each route's highest saddle over the guest on its lowest site, or in a pair with a vacancy where that lies lower, eV": {"by Si vacancies": {"r²SCAN": 2.09, "PBEsol": 2.02, "RPBE": 1.91, "optB86b-vdW": 1.91}}, "such a pair's depth under the lowest site, with its vacancy paid for and with no clusters, eV": {"on Si sites": {"r²SCAN": 1.71, "PBEsol": 1.54, "RPBE": 1.57, "optB86b-vdW": 1.62}}}, "Si-rich": {"lowest of these sites": {"r²SCAN": "Ti site", "PBEsol": "Ti site", "RPBE": "Ti site", "optB86b-vdW": "Ti site"}, "each route's highest saddle over the guest on its lowest site, or in a pair with a vacancy where that lies lower, eV": {"by Si vacancies": {"r²SCAN": 2.09, "PBEsol": 2.94, "RPBE": 1.96, "optB86b-vdW": 2.22}}, "such a pair's depth under the lowest site, with its vacancy paid for and with no clusters, eV": {"on Si sites": {"r²SCAN": 0.2, "PBEsol": -0.92, "RPBE": -0.06, "optB86b-vdW": -0.31}}}}, "run_times": ["r²SCAN relaxation of the perfect supercell, in our DFT code (120 atoms): 64 s on 16 vCPUs (AMD EPYC).", "r²SCAN single points at the full cutoff, on the fine mesh with a search for lower electronic states, and on the coarse mesh, in our DFT code, 3 runs (120 atoms): 28 to 33 s each on one H100.", "single points in PBEsol, RPBE, optB86b-vdW, in our DFT code, 3 runs (120 atoms): 9 to 13 s each on one H100.", "relaxations of a reference crystal or molecule in each functional, in our DFT code, 8 runs (2 to 8 atoms): 5 to 69 s each on 8 vCPUs (AMD EPYC).", "a search for single sites' forms with the learned potential PET-OMat-S 1.0, which only proposes structures, 2 runs (120 atoms): 43 to 89 s each on 4 vCPUs (AMD EPYC).", "r²SCAN relaxations of one site, in our DFT code, 2 runs (120 atoms): 69 to 139 s each on 8 vCPUs (AMD EPYC 9755)."]}